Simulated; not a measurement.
{"formula": "Ca3SnH2", "space_group": "Cmcm", "property": "spin–orbit splittings at the band edges", "method": {"name": "r²SCAN with spin–orbit coupling", "program": "dft", "known_error": "In our tests on 11 semiconductors with no atom heavier than tellurium, r²SCAN's split-off energies were typically 5% under the measured ones (in Carrier and Wei, arXiv:cond-mat/0403409), while its gaps are usually too narrow, and its spin splittings have had only one test against measurement (Sakano et al., arXiv:1205.3005)."}, "notes": ["The bands, and so the gap, were made self-consistent with spin–orbit coupling, with no atom moved.", "The crystal has an inversion, which with time reversal keeps every level twofold, so no band's spins are split."], "caution": "The crystal's structure or ground state is in some doubt; see the notes after the results.", "structure": {"cell": {"a": 8.852, "b": 11.364, "c": 5.233}, "sites": [["Ca", "4c", 0, 0.1094, 0.25], ["Ca", "8g", 0.2027, 0.3891, 0.25], ["Sn", "4c", 0, 0.6932, 0.25], ["H", "8e", 0.1516, 0, 0]], "relaxed_in": "r²SCAN", "starting_structure": "a measured one from the Crystallography Open Database"}, "values": {"r²SCAN_gap_without_the_coupling_eV": 0.39, "r²SCAN_gap_with_the_coupling_eV": 0.36, "valence_top_at": "Γ", "conduction_bottom_at": "Γ", "valence_spin_splitting_meV": 0, "valence_spin_splitting_coefficient_α_eV_Å": 0, "conduction_spin_splitting_meV": 0, "conduction_spin_splitting_coefficient_α_eV_Å": 0}, "ground_state": {"method": "r²SCAN", "program": "dft", "energy_above_hull_meV_per_atom": 0, "magnetic_order": "none"}, "notes_on_the_results": {"notes": ["Without the coupling, neither edge is a threefold level that lies clear of the other bands, so no split-off energy is given.", "The remaining notes are on the crystal's structure and ground state.", "In r²SCAN, a gap as narrow as this crystal's is often half the real one, or less."]}, "run_times": {"this_property": ["r²SCAN+SOC single point with band energies (12 atoms, 54 k-points, with a search for the band edges over many further k-points): 12 s on 16 vCPUs (AMD EPYC)."]}}